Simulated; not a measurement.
{"formula": "V2Mo2O11", "space_group": "R-3m", "property": "refractive index and optical absorption", "method": {"name": "r²SCAN+rVV10 by independent particles, moved to HSE06's gap, without excitons, local fields, phonons or spin–orbit coupling", "program": "dft", "known_error": "In our tests on 54 crystals with direct gaps over 1.2 eV, it missed the refractive index measured below the gap by 3% on average, while Abbe numbers were about a quarter too high, and absorption near the edge was often only half the measured."}, "notes": ["Local fields would lower the index and the absorption most for light polarised perpendicular to its layers. In our tests on four layered semiconductors, that index less the one within the layers was 0.2 to 0.6 too high, so a large birefringence may be half the real one, and a small one many times too small or of the wrong sign.", "The onsets share the error of HSE06's gap. In our tests on 150 semiconductors to which it gave 1 to 4 eV, HSE06 missed the measured gap by 0.3 eV on average, and was up to about 1 eV too narrow in ionic ones."], "caution": "Some of these results are doubtful; see the notes after them.", "structure": {"cell": {"a": 5.393, "c": 24.456}, "sites": [["V", "6c", 0, 0, 0.1304], ["Mo", "6c", 0, 0, 0.387], ["O", "6c", 0, 0, 0.317], ["O", "9d", 0.5, 0, 0.5], ["O", "18h", 0.1559, 0.8441, 0.0795]], "relaxed_in": "r²SCAN+rVV10", "starting_structure": "a calculated one from the Open Quantum Materials Database"}, "values": {"refractive_index_at_long_wavelengths": 2.62, "electronic_permittivity": 6.85, "refractive_index_at_589_nm": 3.25, "refractive_index_at_589_nm_by_polarisation": {"across c": 3.31, "along c": 3.16}, "birefringence_at_long_wavelengths": 0.027, "birefringence_at_589_nm": 0.144, "abbe_number": null, "onset_of_direct_absorption_at_1_per_μm_eV": 1.96, "onset_above_band_gap_eV": 0.2, "onset_of_direct_absorption_at_10_per_μm_eV": 2.1, "direct_absorption_at_589_nm_per_μm": 11, "efficiency_of_an_ideal_solar_cell_0.5_μm_thick_by_direct_absorption_percent": 21.0}, "ground_state": {"method": "r²SCAN+rVV10", "program": "dft", "energy_above_hull_meV_per_atom": 114, "magnetic_order": "none"}, "notes_on_the_results": {"notes": ["Every transition is moved up by 0.80 eV, which makes the least direct gap 1.76 eV, as in HSE06. That is also its band gap, to within 0.02 eV.", "The transition across r²SCAN+rVV10's least direct gap, at Γ, is forbidden or nearly so: its Kane energy 2|p|²/m is under 0.01 eV. The first transition at that point whose mean Kane energy is 1 eV or more lies 0.86 eV higher.", "The polarisations' onsets lie close together: their spread, from where one reaches 1 per μm to where all do, is 0.03 eV.", "Up to 9 eV, the mean ε₂, smoothed, has peaks of 8.5 at 3.4 eV, 6.3 at 5.8 eV and 5.5 at 8.1 eV.", "Light of 589 nm lies above the direct gap, so the index there is the real part of a complex one, which we haven't tested and which can change fast with the wavelength. The mean index rises by 0.1384 from 656 to 486 nm, for an Abbe number of 16.0, which doesn't count, since the crystal absorbs at or near those wavelengths.", "Sunlight (AM1.5G) offers 20.8 mA/cm² above the band gap of 1.76 eV, of which a film 500 nm thick on a mirror, with no reflection at its front, absorbs 15.7. With only the radiative loss of a perfect absorber with that gap, a film's efficiency would be 21.0%.", "The remaining notes are on the crystal's structure and ground state.", "At its size, the gap in r²SCAN+rVV10 is typically 20 to 40% too narrow, by our tests, and can be under half the real one."]}, "run_times": {"this_property": ["HSE06 single point with band energies (15 atoms, 108 k-points, bands at 4 k-points): 33 s on 16 vCPUs (Intel Xeon).", "r²SCAN+rVV10 single point with independent-particle optics, 2 runs (15 atoms, 196 k-points): 23 s (1 k-point for the optics, 40 empty bands) and 4.5 min (65 empty bands) on 4 vCPUs (AMD EPYC).", "Together these used 28 vCPU-minutes."]}}